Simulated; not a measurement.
{"formula": "C8H18S2Te", "space_group": "C2/c", "property": "electric field gradients and quadrupole couplings", "method": {"name": "r²SCAN+rVV10", "program": "dft", "known_error": "In our tests on 74 crystals, 83 quadrupole couplings of various elements lay typically 10% from the measured ones, and within 25% four times in five, though small ones can be far off."}, "notes": ["The gradients are for atoms at rest. Vzz is the tensor's principal value of largest size. A coupling is the size of eQVzz/h, for the isotope's tabulated quadrupole moment Q (Stone, IAEA, INDC(NDS)-0833, 2021). A site's number counts its element's sites in the structure's order.", "Spin–orbit coupling is left out, which can move the gradients at and beside Te. In our tests it moved some heavy elements' by next to nothing, and Bi's in Bi₂Se₃ by over half.", "Our tests had no ²H. Where water or a CH₃, NH₃ or NH₄ group turns, a measured coupling is an average, and can be far smaller.", "The remaining notes are on the crystal's structure and ground state.", "In a crystal of molecules, the gap in r²SCAN+rVV10 was typically 35 to 45% narrower than by G₀W₀ in our tests."], "structure": {"cell": {"a": 15.716, "b": 9.98, "c": 8.883, "beta": 123.76}, "sites": [["C", "8f", 0.1247, 0.1559, 0.4872], ["C", "8f", 0.1312, 0.2368, 0.6391], ["C", "8f", 0.1599, 0.1467, 0.7987], ["C", "8f", 0.2063, 0.3518, 0.6961], ["H", "8f", 0.0705, 0.073, 0.4444], ["H", "8f", 0.1023, 0.2184, 0.3696], ["H", "8f", 0.1092, 0.06, 0.7552], ["H", "8f", 0.1559, 0.2002, 0.9015], ["H", "8f", 0.2001, 0.1135, 0.5372], ["H", "8f", 0.1871, 0.4132, 0.5798], ["H", "8f", 0.2066, 0.4155, 0.7963], ["H", "8f", 0.2385, 0.1112, 0.8606], ["H", "8f", 0.2163, 0.1879, 0.2427], ["Te", "4e", 0, 0.55, 0.25], ["S", "8f", 0.0024, 0.2999, 0.9644]], "relaxed_in": "r²SCAN+rVV10", "starting_structure": "a measured one from the Crystallography Open Database"}, "values": {"sites": {"C1": {"Vzz_1e21_V_per_m2": 0.77, "asymmetry": 0.21}, "C2": {"Vzz_1e21_V_per_m2": 2.87, "asymmetry": 0.11}, "C3": {"Vzz_1e21_V_per_m2": 0.78, "asymmetry": 0.34}, "C4": {"Vzz_1e21_V_per_m2": 0.76, "asymmetry": 0.18}, "H1": {"Vzz_1e21_V_per_m2": 2.78, "asymmetry": 0.03, "isotope": "2H", "quadrupole_coupling_size_MHz": 0.192, "highest_NQR_line_MHz": 0.146}, "H2": {"Vzz_1e21_V_per_m2": 2.76, "asymmetry": 0.03, "isotope": "2H", "quadrupole_coupling_size_MHz": 0.191, "highest_NQR_line_MHz": 0.144}, "H3": {"Vzz_1e21_V_per_m2": 2.81, "asymmetry": 0.04, "isotope": "2H", "quadrupole_coupling_size_MHz": 0.194, "highest_NQR_line_MHz": 0.147}, "H4": {"Vzz_1e21_V_per_m2": 2.79, "asymmetry": 0.04, "isotope": "2H", "quadrupole_coupling_size_MHz": 0.193, "highest_NQR_line_MHz": 0.147}, "H5": {"Vzz_1e21_V_per_m2": 2.78, "asymmetry": 0.03, "isotope": "2H", "quadrupole_coupling_size_MHz": 0.192, "highest_NQR_line_MHz": 0.145}, "H6": {"Vzz_1e21_V_per_m2": 2.79, "asymmetry": 0.03, "isotope": "2H", "quadrupole_coupling_size_MHz": 0.193, "highest_NQR_line_MHz": 0.146}, "H7": {"Vzz_1e21_V_per_m2": 2.79, "asymmetry": 0.03, "isotope": "2H", "quadrupole_coupling_size_MHz": 0.192, "highest_NQR_line_MHz": 0.146}, "H8": {"Vzz_1e21_V_per_m2": 2.76, "asymmetry": 0.03, "isotope": "2H", "quadrupole_coupling_size_MHz": 0.191, "highest_NQR_line_MHz": 0.145}, "H9": {"Vzz_1e21_V_per_m2": 2.74, "asymmetry": 0.03, "isotope": "2H", "quadrupole_coupling_size_MHz": 0.189, "highest_NQR_line_MHz": 0.143}, "Te": {"Vzz_1e21_V_per_m2": -105, "asymmetry": 0.31}, "S": {"Vzz_1e21_V_per_m2": -21.2, "asymmetry": 0.7, "Vzz_axis": "at 89° to its shortest bond (to C)", "isotope": "33S", "quadrupole_coupling_size_MHz": 35.6, "highest_NQR_line_MHz": 19.2}}}, "ground_state": {"method": "r²SCAN+rVV10", "program": "dft", "energy_above_hull_meV_per_atom": 34, "magnetic_order": "none"}, "notes_on_the_results": {"notes": ["By Löwdin's projections, S's p orbital along the axis of Vzz holds 1.85 electrons, and the two across it 1.25 each on average. These counts move charge from anions to cations, so they compare only between sites with like neighbours, and to about 0.03 electron. In our tests such counts followed large changes of a gradient, but not always those of about 10%.", "The remaining notes are on the crystal's structure and ground state.", "Its volume ends 6% smaller than in the measured structure from which it began. The calculation leaves out thermal and zero-point expansion."]}, "run_times": {"this_property": ["r²SCAN+rVV10 single point with electric field gradients (58 atoms, 72 k-points): 15 s on 16 vCPUs (AMD EPYC).", "r²SCAN+rVV10 single point (58 atoms, 72 k-points): 20 s on 16 vCPUs (AMD EPYC).", "Together these used 9.3 vCPU-minutes."]}}